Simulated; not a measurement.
{"formula": "Cd3TeS2", "space_group": "Fdd2", "property": "point defect", "of": {"defect": "interstitial S"}, "method": {"name": "HSE06 supercell at one k-point, with the atoms held where r²SCAN+rVV10 left them after a search in PBEsol, and corrected for its size", "program": "VASP 6.6.1, with our DFT code for the band gap and the permittivities, and pydefect 0.10.1 for the correction"}, "notes": ["Charges from +2 to −2 were calculated, in a supercell of 72 atoms whose images lie 12.1 Å apart. There, at one mean-value k-point, away from Γ, VASP relaxed 16 defect structures with PBEsol, and then, with r²SCAN+rVV10, the best at each charge that the defect held. A relaxation stops, often at its first step in the second functional, once it is predicted to gain under 4 meV more in the first or 8 meV in the second, and that gain is counted. One that runs out of steps may have up to 50 meV left. The size correction (after Kumagai and Oba) uses a static permittivity of 9.8 to 9.9 by axis.", "Only its likeliest places were calculated, so a lower one may have been missed. Only the nearest neighbours are listed, so longer bonds may be left out.", "The remaining notes are on the crystal's structure and ground state.", "Without spin–orbit coupling, a narrow gap in r²SCAN+rVV10 of a compound of Sb, Te, Hg or Tl can be too wide as well as too narrow."], "caution": "Some of these results are doubtful; see the notes after them.", "structure": {"cell": {"a": 8.579, "b": 25.74, "c": 12.114}, "sites": [["Cd", "16b", 0.0005, 0.2406, 0], ["Cd", "16b", 0.0184, 0.4186, 0.5164], ["Cd", "16b", 0.0182, 0.0783, 0.511], ["Te", "16b", 0.0017, 0.3295, 0.1331], ["S", "8a", 0, 0, 0.1355], ["S", "8a", 0, 0, 0.6361], ["S", "16b", 0.0006, 0.164, 0.1334]], "relaxed_in": "r²SCAN+rVV10", "starting_structure": "a calculated one from the Alexandria database"}, "values": {"host_band_gap_eV": 1.67, "stable_charges": [2, 0], "further_charges_may_be_stable": true, "transition_levels": [{"charges": "+2/0", "above_valence_band_eV": 0.14, "below_conduction_band_eV": 1.53}]}, "ground_state": {"method": "r²SCAN+rVV10", "program": "our DFT code", "energy_above_hull_meV_per_atom": 23, "magnetic_order": "none"}, "notes_on_the_results": {"notes": ["VASP then ran HSE06 on three of the defect's structures and on the perfect cell, with the atoms held. Those are the states that were stable in r²SCAN or might become so, and the hybrid hasn't tested any other charge. The valence-band top is the perfect cell's highest level, moved by r²SCAN's step from its k-point to the true top, and the gap of 1.7 eV is HSE06's by our DFT code. These values leave out spin–orbit coupling, which narrows the ground state's gap by 0.10 eV.", "As the Fermi level rises through the gap, the defect's charge goes from +2 to 0. (+2/0) lies 0.14 eV above the valence-band top and 1.53 eV below the conduction-band bottom. It takes more than one electron at once, but there the charge +1 lies 0.04 eV higher, so near that a negative U isn't shown. No negative state was found to be stable in the gap.", "Counting from the valence-band top, the study from r²SCAN+rVV10's energies, in the same gap, has (+2/+1) at 0.06 eV; (+1/0) at 0.21 eV.", "At a charge of 0, it has 1 S at 2.07 Å and 1 Cd at 2.51 Å, and one S atom has moved 1.1 Å away from it. At a charge of +2, it has 1 S at 2.08 Å and 1 Te at 2.52 Å, and one Cd atom has moved 1.3 Å away from it.", "That near the valence-band top, and at so high a charge, (+2/0) may not lie in the gap at all, given the error of the correction for the cell's size."], "on_the_method": {"known_error": "This sort of defect wasn't checked systematically, but donors' levels deeper than 0.1 eV were 0.3 eV from measured ones on average, and anion vacancies' 0.5 eV."}}, "run_times": {"this_property": ["Our DFT code, r²SCAN single point (24 atoms, 15 k-points): 34 s on 4 vCPUs (AMD EPYC).", "Our DFT code, r²SCAN single point (24 atoms, 75 k-points): 25 s on 16 vCPUs (AMD EPYC).", "Our DFT code, r²SCAN single point with band energies (24 atoms, 15 k-points, bands at 33 k-points): 31 s on 16 vCPUs (AMD EPYC).", "Our DFT code, r²SCAN single point with band energies (24 atoms, 15 k-points, bands at 4 k-points): 37 s on 4 vCPUs (AMD EPYC).", "Our DFT code, HSE06 single point (24 atoms, 32 k-points): 5.4 min on 32 vCPUs (AMD EPYC).", "Our DFT code, r²SCAN single point with band energies (24 atoms, 32 k-points, bands at 4 k-points): 42 s on 4 vCPUs (AMD EPYC).", "Our DFT code, r²SCAN DFPT Γ-point phonons, permittivity and Born charges with their ground state (24 atoms, 48 k-points, further k-points of its own for the field's response): 7.0 min on 16 vCPUs (AMD EPYC).", "pydefect, finite-size charge corrections, 17 runs: 2 to 3 s each on 4 vCPUs, summing to 37 s.", "Its runs, timed or not, include those on the perfect crystal, and the semilocal search for the defect's structures."]}}